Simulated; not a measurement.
{"formula": "SrBi2ScO6", "space_group": "R3", "property": "electric field gradients and quadrupole couplings", "method": {"name": "r²SCAN", "program": "dft", "known_error": "In our tests on 74 crystals, none a known magnet or with a U, 83 quadrupole couplings lay typically 10% from the measured ones, but small ones can be far off, and in four salts with nearly degenerate d orbitals Fe's Mössbauer splittings were mostly 1.6 to 3 times too large."}, "notes": ["The gradients are for atoms at rest. Vzz is the tensor's principal value of largest size. A coupling is the size of eQVzz/h, for the isotope's tabulated quadrupole moment Q (Stone, IAEA, INDC(NDS)-0833, 2021, and for Bi arXiv:2503.19488). A site's number counts its element's sites in the structure's order. The gradients are calculated with harder PAW data than usual, which can change the gradients at elements other than Bi by about a tenth.", "Spin–orbit coupling is left out, which can move the gradients at and beside Bi. In our tests it moved some heavy elements' by next to nothing, and Bi's in Bi₂Se₃ by over half.", "The gradients are those of the magnetic state, whose order, uneven filling of the orbitals or slight distortion can give a site a gradient or an asymmetry that the structure's symmetry forbids. Where it makes a site's atoms differ, the largest is given. An NQR line leaves out the hyperfine field of that order, which would split it.", "The remaining notes are on the crystal's structure and ground state.", "Without a U, r²SCAN can turn an insulating oxide or halide with moments into a metal.", "r²SCAN can give a metal moments that are too large, or that the real one lacks, and can choose the wrong order."], "caution": "Some of these results are doubtful; see the notes after them.", "structure": {"cell": {"a": 5.852, "c": 15.33}, "sites": [["Sr", "3a", 0, 0, 0], ["Bi", "3a", 0, 0, 0.2193], ["Bi", "3a", 0, 0, 0.7286], ["Sc", "3a", 0, 0, 0.5173], ["O", "9b", 0.0124, 0.3836, 0.7918], ["O", "9b", 0.0827, 0.7046, 0.2837]], "relaxed_in": "r²SCAN", "starting_structure": "a calculated one from the Alexandria database"}, "values": {"sites": {"Sr": {"Vzz_1e21_V_per_m2": 6.25, "asymmetry": 0.0, "isotope": "87Sr", "quadrupole_coupling_size_MHz": 46.1, "highest_NQR_line_MHz": 7.68}, "Bi1": {"Vzz_1e21_V_per_m2": 3.15, "asymmetry": 0.0, "Vzz_axis": "along c", "isotope": "209Bi", "quadrupole_coupling_size_MHz": 32.1, "highest_NQR_line_MHz": 5.35}, "Bi2": {"Vzz_1e21_V_per_m2": -9.66, "asymmetry": 0.0, "Vzz_axis": "along c", "isotope": "209Bi", "quadrupole_coupling_size_MHz": 98.6, "highest_NQR_line_MHz": 16.4}, "Sc": {"Vzz_1e21_V_per_m2": 1.63, "asymmetry": 0.0, "isotope": "45Sc", "quadrupole_coupling_size_MHz": 8.69, "highest_NQR_line_MHz": 1.86}, "O1": {"Vzz_1e21_V_per_m2": 5.3, "asymmetry": 0.53, "isotope": "17O", "quadrupole_coupling_size_MHz": 3.28, "highest_NQR_line_MHz": 0.938}, "O2": {"Vzz_1e21_V_per_m2": 8.16, "asymmetry": 0.29, "isotope": "17O", "quadrupole_coupling_size_MHz": 5.05, "highest_NQR_line_MHz": 1.49}}}, "ground_state": {"method": "r²SCAN", "program": "dft", "energy_above_hull_meV_per_atom": 129, "magnetic_order": "ferromagnetic", "kind_of_order_is_decided_in_this_method": false}, "notes_on_the_results": {"notes": ["By Löwdin's projections, Bi1's p orbital along the axis of Vzz holds 0.55 electrons, and the two across it 0.55 each on average; Bi2's p orbital along the axis of Vzz holds 0.56 electrons, and the two across it 0.53 each on average. These counts move charge from anions to cations, so they compare only between sites with like neighbours, and to about 0.03 electron. In our tests an imbalance of under 0.2 electron followed the gradient poorly.", "At Sr, Sc, O1 and O2, a coarser mesh of k-points may change the gradient by up to a quarter, or by 0.04 × 10²¹ V/m² where it is small.", "The remaining notes are on the crystal's structure and ground state.", "The magnetic order is undecided, since the lowest states are too close to rank with confidence.", "By the formula's charges, its Bi has a partly filled s shell, so in the real crystal those ions may split into two valences, and have no moments. In our tests the lowest forms of BaBiO₃, SrBiO₃ and BiO₂ had two Bi sites and no moments."]}, "run_times": {"this_property": ["r²SCAN single point with electric field gradients, 2 runs (10 atoms, spin-polarised, 800 eV cutoff): 3.0 min (11×11×11 k-mesh) and 4.0 min (14×14×14 k-mesh) on 16 vCPUs (Intel Xeon).", "r²SCAN single point (10 atoms, 700 k-points, spin-polarised): 36 s on 16 vCPUs (AMD EPYC).", "Together these used 2.0 vCPU-hours."]}}